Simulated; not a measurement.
{"formula": "TiNi2Si3", "space_group": "I4/mmm", "property": "electric field gradients and quadrupole couplings", "method": {"name": "r²SCAN", "program": "our DFT code", "known_error": "In our tests on 74 crystals, 83 quadrupole couplings of various elements lay typically 10% from the measured ones, and within 25% four times in five, though small ones can be far off."}, "notes": ["The gradients are for atoms at rest. Vzz is the tensor's principal value of largest size. A coupling is the size of eQVzz/h, for the isotope's tabulated quadrupole moment Q (Stone, IAEA, INDC(NDS)-0833, 2021). A site's number counts its element's sites in the structure's order."], "caution": "Some of these results are doubtful; see the notes after them.", "values": {"sites": {"Ti": {"Vzz_1e21_V_per_m2": 0.67, "asymmetry": 0.0, "Vzz_axis": "along c", "isotope": "49Ti", "quadrupole_coupling_size_MHz": 4.01, "highest_NQR_line_MHz": 0.859}, "Ni1": {"Vzz_1e21_V_per_m2": -0.07, "asymmetry": 0.0, "isotope": "61Ni", "quadrupole_coupling_size_MHz": 0.292, "highest_NQR_line_MHz": 0.146}, "Ni2": {"Vzz_1e21_V_per_m2": -1.33, "asymmetry": 0.0, "isotope": "61Ni", "quadrupole_coupling_size_MHz": 5.23, "highest_NQR_line_MHz": 2.61}, "Si1": {"Vzz_1e21_V_per_m2": -1.53, "asymmetry": 0.0}, "Si2": {"Vzz_1e21_V_per_m2": 4.43, "asymmetry": 0.12}}}, "structure": {"cell": {"a": 3.711, "c": 23.155}, "sites": [["Ti", "4e", 0, 0, 0.1494], ["Ni", "4d", 0, 0.5, 0.25], ["Ni", "4e", 0, 0, 0.3992], ["Si", "4e", 0, 0, 0.3055], ["Si", "8g", 0, 0.5, 0.0509]], "relaxed_in": "r²SCAN", "starting_structure": "a calculated one from the Alexandria database"}, "ground_state": {"method": "r²SCAN", "program": "our DFT code", "energy_above_hull_meV_per_atom": 82, "magnetic_order": "none"}, "notes_on_the_results": {"notes": ["The gradient at Ni1 and Ni2 is less sure than the known error says. In our repeats of gradients over 0.3 × 10²¹ V/m² that passed our other checks, our DFT code's and VASP's sizes differed by over a quarter at 17 of 48 sites of Ni and 12 of 44 of Ir, against 4% of all others.", "At Ni1, Ni2, Si1 and Si2, a coarser mesh of k-points may change the gradient by up to a quarter, or by 0.04 × 10²¹ V/m² where it is small."]}, "run_times": {"this_property": ["Our DFT code, r²SCAN single point with electric field gradients (12 atoms, 1,152 k-points): 12 s on 16 vCPUs (AMD EPYC).", "Our DFT code, r²SCAN single point with electric field gradients (12 atoms, 675 k-points): 14 s on 4 vCPUs (AMD EPYC).", "Together these used 4.1 vCPU-minutes."]}}